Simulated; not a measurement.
{"formula": "Zr4AgAuN2", "space_group": "Amm2", "property": "Bader charges", "method": {"name": "r²SCAN, with Bader's analysis of the density", "program": "our DFT code", "known_error": "In our tests on over 100 crystals, our DFT code's and VASP's mean charges of an element differed by 0.01 e in the median, and by about 0.3 e at most, in perchlorates, where our DFT code's match a calculation with all the electrons."}, "notes": ["Sites are numbered by element in the order of the structure's list, and are given only where an element's atoms differ by 0.05 e or more.", "A Bader charge is not an oxidation state: in a salt it's usually smaller, and in an alloy it also counts how the atoms share the space.", "Our own script averages the atoms' charges, and gives any maximum of the density on a bond between two like atoms of a non-metal or metalloid to those atoms.", "Electrons between the atoms, as in an electride, count as an atom's unless the density has a maximum there.", "The values leave out spin–orbit coupling."], "structure": {"cell": {"a": 4.579, "b": 3.259, "c": 17.264}, "sites": [["Zr", "2a", 0, 0, 0], ["Zr", "2a", 0, 0, 0.1797], ["Zr", "2b", 0.5, 0, 0.3945], ["Zr", "2b", 0.5, 0, 0.5753], ["Ag", "2a", 0, 0, 0.8321], ["Au", "2b", 0.5, 0, 0.7431], ["N", "2a", 0, 0, 0.59], ["N", "2b", 0.5, 0, 0.9842]], "relaxed_in": "r²SCAN", "starting_structure": "a calculated one from the Open Quantum Materials Database"}, "values": {"mean_charges_e": {"Zr": 1.59, "Ag": -0.93, "Au": -1.44, "N": -1.99}, "charges_of_unlike_sites_e": {"Zr1": 1.5, "Zr2": 1.7, "Zr3": 1.63, "Zr4": 1.53}, "mean_basin_volumes_Å3": {"Zr": 14.3, "Ag": 21.9, "Au": 25.1, "N": 12.3}}, "ground_state": {"method": "r²SCAN", "program": "our DFT code", "energy_above_hull_meV_per_atom": 17, "magnetic_order": "none"}, "run_times": {"this_property": ["Our DFT code, r²SCAN single point with Bader charges (8 atoms, 825 k-points): 48 s on 4 vCPUs (AMD EPYC)."]}}